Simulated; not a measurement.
{"formula": "Ca3RhGa3Ge2", "space_group": "P-62m", "property": "optical response and colour of a metal", "method": {"name": "r²SCAN", "program": "dft", "known_error": "In our tests on 21 metals, its reflectance near 633 nm missed the measured one by 4 percentage points in the median, but by 19 to 28 in copper, TiN and AuAl₂, and in an earlier test by 38 in VN."}, "notes": ["The spectrum is that of independent particles, without local fields or spin–orbit coupling. The free electrons' damping isn't calculated, but taken as 0.1 eV. The transitions between bands are smeared by 0.1 eV, and their lifetimes, which would smooth peaks and dips, are left out.", "A reflectance is a flat surface's at normal incidence, and the colour is that of its mirror reflection in daylight. They and ε are means over polarisations. The film is free-standing and has that mean ε, and the sunlight is AM1.5G. The sphere is far smaller than the wavelength, and a value for a range is a mean over photon energy. The dip is the lowest clear local minimum from 390 to 750 nm, and its place is only rough.", "The lowest plasmon is taken as the first energy at which ε₁ rises through zero with an ε₂ under 2, or under 5 if that zero is sharp. The strongest peak of energy loss can lie far higher. Over 8 eV ε₁ often grazes zero, so the plasmon can be many eV wide, and another zero could have counted. Its energy hasn't been tested against measurement."], "structure": {"cell": {"a": 6.917, "c": 4.35}, "sites": [["Ca", "3f", 0.419, 0, 0], ["Rh", "1a", 0, 0, 0], ["Ga", "3g", 0.7701, 0, 0.5], ["Ge", "2d", "1/3", "2/3", 0.5]], "relaxed_in": "r²SCAN", "starting_structure": "a calculated one from the Alexandria database"}, "values": {"unscreened_plasma_energy_of_free_electrons_eV": 3.81, "least_unscreened_plasma_energy_over_polarisations_eV": 3.17, "polarisation_of_plasmon_and_onset": "across c", "lowest_plasmon_eV": 13.78, "interband_onset_eV": null, "reflectance_percent": {"450 nm": 49, "550 nm": 54, "633 nm": 49, "650 nm": 48}, "permittivity_at_633_nm": {"ε1": 6.1, "ε2": 19}, "dip_in_reflectance": {"wavelength_nm": 390, "reflectance_percent": 44}, "interband_ε2": {"0.5 eV": 16, "0.75 eV": 9.1, "1 eV": 17, "1.25 eV": 24, "1.5 eV": 25, "2 eV": 20, "3 eV": 13, "5 eV": 8.5}, "colour_CIELAB": {"L*": 78, "a*": -6, "b*": 4, "C*": 7}, "sunlight_absorbed_by_an_opaque_piece_percent": 48, "daylight_through_a_10_nm_film_percent": 21, "width_of_hyperbolic_range_eV": 0.0, "absorption_of_a_small_sphere_in_water_um2_per_um3": {"400 to 700 nm": 16, "700 to 1350 nm": 4.9}, "mean_interband_ε2_from_800_to_2500_nm": 18}, "ground_state": {"method": "r²SCAN", "program": "dft", "energy_above_hull_meV_per_atom": 56, "magnetic_order": "none"}, "notes_on_the_results": {"notes": ["The free electrons' plasma energy is 3.81 eV (4.1 across c and 3.2 along c). The plasmon is given for light polarised across c, where the crystal conducts best. That polarisation's ε₁ first rises through zero at 0.80 eV, but with an ε₂ of 11 that is too damped to count as a plasmon. The lowest zero that is sharp, or has little loss, is the plasmon at 13.78 eV.", "Up to 8 eV, the mean ε₂ of the transitions between bands has a local peak of 25 at 1.5 eV. For light polarised across c, the ε₂ of the transitions between bands is already over 1 at 0.3 eV, the lowest energy that is looked at, so no onset is given. A clear window, in which it stays under 1 just above the plasmon, is looked for only where the plasmon lies under 5 eV.", "The absorption of a small sphere of it in water has no strong, clear peak between 0.5 and 5 eV, but rises to 60 μm² per μm³ by 5 eV. The sphere's plasmon needs ε₁ near −3.5 and a small ε₂.", "From 2.89 eV to 4.96 eV, ε₁ is negative for one polarisation and positive for another, and that is the widest of several such stretches. But to count as hyperbolic it has to be larger in size than ε₂ in both, and no such range is 0.05 eV wide. Within that stretch it comes nearest at 4.00 eV, where ε is −4.8 + 10i across c and 4.7 + 7.3i along c."]}, "run_times": {"this_property": ["r²SCAN single point with independent-particle optics (9 atoms, 490 k-points, 131 bands, k·p interpolation between the k-points): 1.8 min on 4 vCPUs (AMD EPYC)."]}}